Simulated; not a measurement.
{"formula": "Tl2NdTbSe4", "space_group": "P2/m", "property": "effective masses", "method": {"name": "r²SCAN+rVV10 without spin–orbit coupling or phonons, as the bare bands' conductivity masses, averaged over each edge's carriers at 300 K", "program": "Our DFT code and BoltzTraP2 26.3.1", "known_error": "We have no test with 4f electrons in the core, and in our tests against HSE06 with spin–orbit coupling, r²SCAN's mean masses were 8% off for the electrons of 12 semiconductors and 13% off for the holes of nine, which were mostly too light."}, "notes": ["A carrier's mass is the harmonic mean over directions.", "The distance to the next band is the least at one k-point, among the states within 0.1 eV of the edge.", "Spin–orbit coupling on its heavy atoms can change the masses markedly.", "Real 4f levels, which are left out, can lie within the gap, and then take the place of a band edge.", "Coordinates of k are in the reciprocal axes of the conventional cell.", "The remaining notes are on the crystal's structure and ground state.", "Nd and Tb are calculated as trivalent, with their 4f electrons held in the core, so those moments and levels are left out. Their PAW files are pslibrary's, regenerated with an added f projector that was set by agreement with VASP.", "The gap in r²SCAN+rVV10 is typically 20 to 30% too narrow, by our tests.", "The ground state's values with spin–orbit coupling are our DFT code's without it, plus the changes that VASP finds in r²SCAN, since our DFT code can't add it with our PAW files that hold 4f electrons in the core."], "values": {"electron_mass_mₑ": 0.77, "electron_masses_by_direction_mₑ": {"along a": 0.44, "along b": 0.68, "normal to the ab plane": 5.6}, "electron_density_of_states_mass_mₑ": 1.2, "effective_density_of_conduction_states_at_300_K_per_cm3": 3.4e+19, "conduction_bottom_at": "zone-boundary point k = (0.5, 0.5, −0.5)", "distance_to_the_next_conduction_band_eV": 0.1, "hole_mass_mₑ": 0.28, "hole_masses_by_direction_mₑ": {"normal to the ab plane": 0.18, "along b": 0.4, "along a": 0.4}, "hole_density_of_states_mass_mₑ": 0.29, "effective_density_of_valence_states_at_300_K_per_cm3": 4e+18, "valence_top_at": "zone-boundary point k = (0, 0, 0.5)", "distance_to_the_next_valence_band_eV": 0.87}, "structure": {"cell": {"a": 7.299, "b": 4.212, "c": 8.054, "beta": 107.56}, "sites": [["Tl", "1a", 0, 0, 0], ["Tl", "1e", 0.5, 0.5, 0], ["Nd", "1f", 0, 0.5, 0.5], ["Tb", "1g", 0.5, 0, 0.5], ["Se", "2m", 0.2441, 0, 0.7118], ["Se", "2n", 0.2705, 0.5, 0.2915]], "relaxed_in": "r²SCAN+rVV10", "starting_structure": "a calculated one from the Alexandria database"}, "ground_state": {"method": "r²SCAN+rVV10", "program": "our DFT code", "energy_above_hull_meV_per_atom": 3, "magnetic_order_without_4f_moments": "none"}, "run_times": {"this_property": ["Our DFT code, r²SCAN+rVV10 single point with band energies (8 atoms, 36 k-points, bands at 64 k-points): 23 s on 4 vCPUs (Intel Xeon).", "Our DFT code, r²SCAN+rVV10 single point with band energies, 5 runs (8 atoms, 36 k-points): from 14 s (bands at 264 k-points) to 23 s (bands at 283 k-points) on 16 vCPUs (Intel Xeon), summing to 85 s.", "BoltzTraP2, band interpolation and Boltzmann transport (8 atoms, 4 bands, 686 irreducible k-points): 22 s on 4 vCPUs (AMD EPYC).", "Together these used 26 vCPU-minutes."]}}